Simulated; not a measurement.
{"formula": "Yb4Mg4Fe3H22", "space_group": "P-43m", "property": "plasma frequency and Fermi velocity", "method": {"name": "r²SCAN", "program": "The DFT code and BoltzTraP2 26.3.1", "known_error": "In our tests on 28 metals, its plasma frequencies missed the measured ones by 13% in the median and were mostly too high, most of all in the magnets Fe and FeSn, at 1.7 and 2.6 times the measured."}, "notes": ["BoltzTraP2 interpolated the bands from 85 irreducible k-points. The sums over the Fermi surface are at 300 K, without spin–orbit coupling. The plasma frequency is Drude's, unscreened. All electrons are taken to have one mean free path λ, which isn't calculated. Correlations that make electrons heavier are left out.", "The remaining notes are on the crystal's structure and ground state.", "r²SCAN binds trivalent Yb too weakly, by about 0.6 eV for each Yb atom beyond its usual error, and divalent YbCl₂ by 0.4, in our tests against measurement."], "caution": "Some of these results are doubtful; see the notes after them.", "values": {"plasma_frequency_eV": 0.47, "rms_fermi_velocity_1e5_m_per_s": 0.93, "resistivity_times_mean_free_path_1e-16_ohm_m2": 355}, "structure": {"cell": {"a": 6.573}, "sites": [["Yb", "4e", 0.2078, 0.2078, 0.2078], ["Mg", "4e", 0.712, 0.712, 0.712], ["Fe", "3c", 0, 0.5, 0.5], ["H", "4e", 0.8745, 0.8745, 0.8745], ["H", "6g", 0.2382, 0.5, 0.5], ["H", "12h", 0.2597, 0.5, 0]], "relaxed_in": "r²SCAN", "starting_structure": "a calculated one from the Materials Project"}, "ground_state": {"method": "r²SCAN", "program": "dft", "energy_above_hull_meV_per_atom": 0, "magnetic_order": "none"}, "notes_on_the_results": {"notes": ["On their own k-mesh, these sums have 0.084 states per eV and atom at the Fermi level.", "r²SCAN puts ytterbium's filled 4f states too high, so the real crystal may be a semiconductor, with no Fermi surface.", "In this method it has few carriers, whose number rests on a slight overlap of the bands, so these figures are only rough.", "The remaining notes are on the crystal's structure and ground state.", "r²SCAN puts ytterbium's filled 4f states too high, which often closes a gap. In that functional the crystal's electrons nearly fill whole bands, so the real one may well be a semiconductor.", "Spin–orbit coupling takes the ground state's density of states at the Fermi level from 0.16 to 2.80 per eV per atom. So large a change may come from a sharp peak, and is then unreliable."]}, "run_times": {"this_property": ["r²SCAN single point with band energies, 5 runs (33 atoms, 256 k-points): from 19 s (bands at 19 k-points) to 77 s (bands at 320 k-points) on 16 vCPUs (AMD EPYC), summing to 3.4 min.", "BoltzTraP2, band interpolation and Boltzmann transport, 3 runs (33 atoms, 31 bands): from 4 s (19 irreducible k-points) to 6 s (85 irreducible k-points) on 4 vCPUs (AMD EPYC), summing to 14 s.", "Together these used 56 vCPU-minutes."]}}